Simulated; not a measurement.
{"formula": "Tb5CuBi3", "space_group": "P-62m", "property": "electric field gradients and quadrupole couplings", "method": {"name": "r²SCAN+rVV10", "program": "our DFT code", "known_error": "In our tests on 74 crystals, none a known magnet or with a U, 83 quadrupole couplings lay typically 10% from the measured ones, but small ones can be far off, and in four salts with nearly degenerate d orbitals Fe's Mössbauer splittings were mostly 1.6 to 3 times too large."}, "notes": ["The gradients are for atoms at rest. Vzz is the tensor's principal value of largest size. A coupling is the size of eQVzz/h, for the isotope's tabulated quadrupole moment Q (Stone, IAEA, INDC(NDS)-0833, 2021, and for Bi arXiv:2503.19488). A site's number counts its element's sites in the structure's order. The gradients are calculated with harder PAW data than usual, which can change the gradients at elements other than Bi by about a tenth.", "Spin–orbit coupling is left out, which can move the gradients at and beside Bi. In our tests it moved some heavy elements' by next to nothing, and Bi's in Bi₂Se₃ by over half.", "In our tests on five metals of lanthanides with 4f in the core, each relaxed in both codes, our DFT code's and VASP's gradients at atoms other than the lanthanide and Pt differed by up to a quarter, and small ones and their asymmetries by more.", "Any hyperfine field from the 4f moments of Tb is left out.", "The remaining notes are on the crystal's structure and ground state.", "Tb is calculated as trivalent, with its 4f electrons held in the core, so their moment and levels are left out. Its PAW file is pslibrary's, regenerated with an added f projector that was set by agreement with VASP.", "The ground state's values with spin–orbit coupling are our DFT code's without it, plus the changes that VASP finds in r²SCAN, since our DFT code can't add it with our PAW files that hold 4f electrons in the core."], "caution": "Some of these results are doubtful; see the notes after them.", "values": {"sites": {"Tb1": {"Vzz_1e21_V_per_m2": null}, "Tb2": {"Vzz_1e21_V_per_m2": null}, "Tb3": {"Vzz_1e21_V_per_m2": null}, "Cu": {"Vzz_1e21_V_per_m2": -5.38, "asymmetry": 0.06, "isotope": "63Cu", "quadrupole_coupling_size_MHz": 28.6, "highest_NQR_line_MHz": 14.3}, "Bi1": {"Vzz_1e21_V_per_m2": 11.1, "asymmetry": 0.56, "Vzz_axis": "along c", "isotope": "209Bi", "quadrupole_coupling_size_MHz": 113, "highest_NQR_line_MHz": 18.4}, "Bi2": {"Vzz_1e21_V_per_m2": 11.9, "asymmetry": 0.84, "Vzz_axis": "along c", "isotope": "209Bi", "quadrupole_coupling_size_MHz": 122, "highest_NQR_line_MHz": 19.1}}}, "structure": {"cell": {"a": 9.267, "c": 6.363}, "sites": [["Tb", "3f", 0.2452, 0, 0], ["Tb", "3g", 0.737, 0, 0.5], ["Tb", "4h", "1/3", "2/3", 0.2504], ["Cu", "2e", 0, 0, 0.2879], ["Bi", "3f", 0.6109, 0, 0], ["Bi", "3g", 0.3818, 0, 0.5]], "relaxed_in": "r²SCAN+rVV10", "starting_structure": "a calculated one from the Materials Project"}, "ground_state": {"method": "r²SCAN+rVV10", "program": "our DFT code", "energy_above_hull_meV_per_atom": 29, "magnetic_order_without_4f_moments": "antiferromagnetic", "kind_of_order_is_decided_in_this_method": false}, "notes_on_the_results": {"notes": ["In 10²¹ V/m², Vzz comes out as +4.2 (asymmetry 0.42) at Tb1, +6.06 (asymmetry 0.56) at Tb2 and +7.65 (asymmetry 0.01) at Tb3. That isn't given as a value, since the 4f electrons are frozen as a round shell, which leaves out their own gradient.", "At Bi2, a coarser mesh of k-points changes the gradient by 10%.", "By Löwdin's projections, Bi1's p orbital along the axis of Vzz holds 1.23 electrons, and the two across it 1.26 each on average; Bi2's p orbital along the axis of Vzz holds 1.23 electrons, and the two across it 1.25 each on average. These counts move charge from anions to cations, so they compare only between sites with like neighbours, and to about 0.03 electron. In our tests an imbalance of under 0.2 electron followed the gradient poorly.", "At Cu, a coarser mesh of k-points may change the gradient by up to a quarter, or by 0.04 × 10²¹ V/m² where it is small.", "The gradients are those of the magnetic state, whose order, uneven filling of the orbitals or slight distortion can give a site a gradient or an asymmetry that the structure's symmetry forbids. Where it makes a site's atoms differ, the largest is given. Vzz runs from +10.6 to +11.1 at Bi1. An NQR line leaves out the hyperfine field of that order, which would split it.", "Where the asymmetry is near 1, Vzz's sign and axis say little.", "The remaining notes are on the crystal's structure and ground state.", "The crystal's relaxation began in space group P6_3/mcm with 18 atoms in the primitive cell, and didn't keep that symmetry.", "The magnetic order is undecided, since the lowest states are too close to rank with confidence. DFT often gives a metal weak moments, outside its 4f shells, that the real one lacks, so this one's may not be real. In the real crystal, ordered 4f spins can induce such weak moments, and set their order."]}, "run_times": {"this_property": ["Our DFT code, r²SCAN+rVV10 single point with electric field gradients (36 atoms, 144 k-points, spin-polarised, 800 eV cutoff): 16 min on 32 vCPUs (AMD EPYC).", "Our DFT code, r²SCAN+rVV10 single point with electric field gradients (36 atoms, 72 k-points, spin-polarised, 800 eV cutoff): 21 min on 16 vCPUs (AMD EPYC).", "Our DFT code, r²SCAN+rVV10 single point, 2 runs (36 atoms, 144 k-points, spin-polarised): 17 to 19 min each on 16 vCPUs (AMD EPYC).", "Together these used 24 vCPU-hours."]}}